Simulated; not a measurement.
{"formula": "Ba2Nb6O15(TeO3)2", "space_group": "C2/m", "property": "dielectric response", "method": {"name": "r²SCAN perturbation theory, at 0 K", "program": "dft", "known_error": "In our tests against measurements, in r²SCAN, electronic permittivities under 5, in transition metals' compounds, were typically 10% off (4 crystals)."}, "notes": ["The indices and the reflectance, at normal incidence, hold well below the gap and above the vibrations, and the polarisability is by Clausius and Mossotti's relation. A single permittivity is a mean over directions, and the single index and the reflectance follow from the mean electronic permittivity. The principal indices are listed lowest first, and the birefringence is their spread.", "Tensors have x along a and y in the plane of a and b, and a Born tensor is that of the atom at its site's listed position, with a row for each direction of the field. An element's sites are numbered in the structure's order.", "The listed frequencies are harmonic, at Γ and transverse, with each degenerate set given once, and a negative one is imaginary. Stability away from Γ wasn't calculated.", "The values leave out spin–orbit coupling.", "The remaining notes are on the crystal's structure and ground state.", "The gap in r²SCAN is typically 20 to 30% too narrow, by our tests."], "caution": "Some of these results are doubtful; see the notes after them.", "structure": {"cell": {"a": 16.757, "b": 5.705, "c": 9.645, "beta": 96.78}, "sites": [["Ba", "4i", 0.1393, 0, 0.5285], ["Nb", "4i", 0.0982, 0, 0.9155], ["Nb", "4i", 0.3234, 0, 0.8308], ["Nb", "4i", 0.4808, 0, 0.3369], ["Te", "4i", 0.2746, 0, 0.2493], ["O", "2a", 0, 0, 0], ["O", "4h", 0, 0.2788, 0.5], ["O", "4i", 0.2095, 0, 0.8496], ["O", "4i", 0.358, 0, 0.3975], ["O", "4i", 0.4183, 0, 0.7209], ["O", "8j", 0.0659, 0.2408, 0.7788], ["O", "8j", 0.145, 0.2489, 0.0535], ["O", "8j", 0.2183, 0.2407, 0.331]], "relaxed_in": "r²SCAN", "starting_structure": "a measured one from the Crystallography Open Database"}, "values": {"static_permittivity": null, "electronic_permittivity": 4.83, "ionic_permittivity": null, "refractive_index": 2.2, "principal_refractive_indices": [2.116, 2.23, 2.244], "birefringence": 0.128, "reflectance_below_the_gap": 0.14, "electronic_polarisability_Å3_per_formula_unit": 61.3, "static_permittivity_tensor": null, "electronic_permittivity_tensor": [[4.97, 0, 0.04], [0, 5.03, 0], [0.04, 0, 4.48]], "born_charges_e": [{"site": "Ba", "mean": 2.84, "tensor": [[2.69, 0, -0.24], [0, 2.97, 0], [-0.17, 0, 2.85]]}, {"site": "Nb1", "mean": 9.06, "tensor": [[9.41, 0, -0.33], [0, 9.48, 0], [-0.15, 0, 8.27]]}, {"site": "Nb2", "mean": 7.24, "tensor": [[8.17, 0, 0.02], [0, 8.05, 0], [-0.46, 0, 5.49]]}, {"site": "Nb3", "mean": 7.33, "tensor": [[7.29, 0, 0.32], [0, 6.62, 0], [0.81, 0, 8.09]]}, {"site": "Te", "mean": 3.35, "tensor": [[3.54, 0, 0.54], [0, 4.25, 0], [0.44, 0, 2.26]]}, {"site": "O1", "mean": -3.54, "tensor": [[-7.03, 0, 2.83], [0, -1.26, 0], [2.52, 0, -2.32]]}, {"site": "O2", "mean": -2.8, "tensor": [[-1.57, 0, -0.47], [0, -2.39, 0], [-0.6, 0, -4.45]]}, {"site": "O3", "mean": -3.19, "tensor": [[-6.19, 0, 0.72], [0, -1.9, 0], [0.47, 0, -1.49]]}, {"site": "O4", "mean": -2.09, "tensor": [[-3.05, 0, -0.73], [0, -1.56, 0], [-0.32, 0, -1.65]]}, {"site": "O5", "mean": -2.99, "tensor": [[-5.92, 0, 2.17], [0, -1.01, 0], [2.18, 0, -2.05]]}, {"site": "O6", "mean": -3.28, "tensor": [[-1.89, 1.09, -0.9], [1.07, -4.59, 2.7], [-0.95, 2.45, -3.36]]}, {"site": "O7", "mean": -3.07, "tensor": [[-1.75, -1.06, -1.0], [-1.05, -4.58, -2.53], [-0.81, -1.98, -2.88]]}, {"site": "O8", "mean": -2.13, "tensor": [[-1.79, 0.62, 0.19], [0.73, -2.78, 0.17], [0.02, 0.54, -1.84]]}], "infrared_active_frequencies_cm-1": [56, 57, 84, 88, 92, 103, 108, 112, 118, 140, 142, 155, 186, 200, 215, 221, 230, 248, 252, 274, 276, 285, 313, 313, 325, 330, 365, 372, 378, 395, 405, 427, 445, 473, 494, 525, 541, 603, 610, 648, 673, 738, 825, 884, 957], "permittivity_that_each_adds": null, "other_optical_frequencies_cm-1": [-28, 38, 64, 71, 83, 103, 107, 109, 115, 116, 126, 137, 156, 166, 193, 200, 238, 248, 255, 257, 274, 286, 296, 308, 320, 342, 347, 374, 378, 381, 399, 413, 417, 481, 522, 536, 556, 600, 617, 631, 651, 662, 740, 911, 942], "highest_polar_longitudinal_frequency_cm-1": 962}, "ground_state": {"method": "r²SCAN", "program": "dft", "energy_above_hull_meV_per_atom": 0, "magnetic_order": "none"}, "notes_on_the_results": {"notes": ["The static permittivity is too unsure to count as a result. A vibration at Γ is imaginary, at 28i cm⁻¹, so in r²SCAN the crystal would distort, unless zero-point motion or heat holds it. The ions' response holds only at a minimum. Moving the atoms along the vibration at 28i cm⁻¹ would lower the space group to P-1. As calculated, the static permittivity would be 93.0 along b, and from 40.0 to 211 in the plane of a and c, with a mean of 115.", "The lowest optical vibration's kinetic energy is 51% Nb and 48% O, and the highest one's 97% O.", "By site, the lowest vibration's kinetic energy is 37% O6, 25% Nb1 and 22% Nb3.", "The structure's symmetry forbids piezoelectricity."]}, "run_times": {"this_property": ["r²SCAN DFPT Γ-point phonons, permittivity and Born charges with their ground state (31 atoms, 36 k-points, further k-points of its own for the field's response): 2.5 min on 16 vCPUs (AMD EPYC)."]}}